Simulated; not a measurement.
{"material": "amorphous SiO₂/largely crystalline HfO₂ with an oxide layer of 75% Nb and 25% Dy", "family": "dipole layers between amorphous silica and largely crystalline hafnia", "design": {"dopant": "Dy", "codopant": "Nb", "share": 75}, "added_cations_1e14_per_cm2": {"Dy": 1.81, "Nb": 5.44}, "method": "Learned potentials made this structure. NEP89 quenched the two films, and PET-MAD relaxed them, and then, with every mass set to 25 u, melted the middle of the stack at 5000 K, held it at 3200 K for 4.5 ps, cooled it to 1400 K in 9 ps and then to 100 K, and relaxed it. r²SCAN in our DFT code at 500 eV (PAW, Γ point, dipole correction) then relaxed it for up to 12 steps, towards 0.12 eV/Å. Atoms tagged 0 stayed where the potentials put them, and those tagged 2 moved as one body. The undoped stacks' and crystalline oxides' values were calculated beforehand in our DFT code, with the same PAW files. A threshold shift is the vacuum step of a blank, which is the same stack with a layer of HfO₂, less this stack's. The learned potential is poor for open 4f shells, so it melted Y in place of Dy, and only the DFT relaxation tells the two apart. There Dy is trivalent, with its 4f electrons held in the core, so their levels are left out of the gap.", "check_against_measurements": "This method missed its check: for six elements, differences between mean shifts were 0.32 V off, where 0.25 was allowed and predicting no change gives 0.44. That supports a large change's direction, and not its size. The other quantities are unchecked. Measured with Dy alone, in other stacks: about −0.25 V from a 1 nm cap, of which an unknown share reached the interface (Van Elshocht et al., Journal of Vacuum Science and Technology B 27, 209, 2009). No measured shift was compared for Nb.", "limits": "There is no silicon channel, gate metal or fixed charge, and the layer was put at the interface by hand. The potentials have no explicit long-range electrostatics. PET-MAD's energies favour large dipoles more than r²SCAN's do, so it probably exaggerates differences between layers. The slab's free faces can set its gap. The melt's height is fixed by an assumed volume for each oxide, which the added thickness mostly repeats.", "note": "This is one small glass. Its step scatters from glass to glass by 0.6 to 1.2 V, depending on the layer, so only the mean of many is a prediction. A state's shares are as our DFT code divides it among the atoms, and another division would give other shares.", "caution": "Some of these results are doubtful; see the notes after them.", "zero_of_the_shifts": "The blank only adds HfO₂ to HfO₂, which should shift nothing, yet its vacuum step lies 0.26 ± 0.05 V from that of the stack with no layer, for an unknown cause. So the zero of these shifts is unsure by about that much, and those from the blank were mostly more negative than the measured ones. This layer's mean shift is negative from the blank and positive from the stack with no layer, so the calculation doesn't show which way it moves a threshold.", "threshold_shift_of_all_cells_V": {"mean": -0.151, "standard_error": 0.07, "cells": 128, "mean_from_the_stack_with_no_layer": 0.113}, "r2SCAN": {"vacuum_step_hafnia_less_silica_eV": -2.021, "slab_gap_eV": 2.955, "highest_filled_state_shares": {"Si": 0.03, "O": 0.95, "Hf": 0.0, "Nb": 0.01, "Dy": 0.01}, "lowest_empty_state_shares": {"Si": 0.0, "O": 0.34, "Hf": 0.05, "Nb": 0.61, "Dy": 0.0}, "threshold_shift_V": 0.477, "largest_force_left_eV_per_angstrom": 0.184, "dopants": {"Dy": {"effective_coordination_number": 5.52, "oxygen_bond_angstrom": 2.272, "share_of_its_oxygens_on_Si": 0.4, "share_of_its_oxygens_on_Hf": 0.5}, "Nb": {"effective_coordination_number": 4.72, "oxygen_bond_angstrom": 1.938, "share_of_its_oxygens_on_Si": 0.11, "share_of_its_oxygens_on_Hf": 0.78}}, "Si_O_Si_bridges": 44, "oxygens_on_one_Si": 8, "O_O_bonds": 0}, "structure_from_the_learned_potentials": {"cell_angstrom": [10.5, 10.5, 30.0], "elements": "Si O Si Si Si O O O O Si O O Si O O O O O Si O O Si O O Si Si O Si O Si O O O O Si O O Si O Si O O O Si Si O Si Si Si O Si O O O Si O O O O O O O O Si O O O O O Si O O Hf O Hf O O O O O O Hf O O O Hf Hf O Hf O O Hf Hf Hf O O Hf O Hf O O Hf Hf Hf O Hf O O O Hf O O Hf Hf Hf O O O O O O Hf O O Hf O O O O O O O O O O Hf O O Hf Hf O O O O O O Nb O Nb O Dy O O O O O Nb O O O O Nb O Nb O Dy O O Nb O", "tags": "00001001110001000001110011011001110110111000011011000011100110111100100022121212221221212222211121112112212222112212212112211122222111111211111111111111111111111111111111", "positions_angstrom": [[8.664, 9.329, 6.476], [10.185, 8.838, 6.415], [7.684, 6.596, 6.329], [7.259, 2.282, 8.755], [7.698, 8.731, 11.866], [2.057, 10.131, 6.397], [5.978, 1.662, 7.962], [2.424, 5.312, 11.783], [4.378, 5.808, 13.446], [2.769, 2.359, 9.311], [9.453, 3.037, 5.483], [3.985, 9.291, 7.873], [4.941, 5.082, 6.503], [10.261, 1.208, 11.274], [10.035, 4.465, 7.732], [1.264, 8.725, 8.461], [8.048, 9.364, 7.996], [1.68, 3.224, 8.529], [7.469, 8.053, 8.796], [6.208, 8.83, 12.465], [3.238, 7.705, 9.761], [1.321, 0.792, 11.457], [6.226, 5.941, 5.986], [8.746, 0.332, 5.866], [5.202, 4.346, 9.461], [3.934, 4.872, 12.197], [8.416, 2.32, 7.64], [8.65, 1.221, 11.464], [4.138, 3.147, 9.5], [5.539, 1.998, 6.416], [4.389, 0.881, 6.145], [5.613, 7.562, 15.779], [0.923, 7.376, 10.822], [7.85, 1.495, 10.061], [3.386, 0.126, 7.187], [2.182, 1.939, 10.726], [0.43, 4.918, 10.15], [2.026, 5.938, 6.35], [8.326, 10.215, 11.981], [4.745, 9.51, 12.088], [6.709, 3.727, 9.316], [6.88, 1.986, 5.493], [7.811, 8.13, 5.728], [4.512, 8.522, 9.174], [0.859, 4.606, 8.646], [8.215, 2.37, 12.546], [8.054, 3.351, 13.835], [1.22, 8.806, 6.84], [0.975, 5.851, 11.35], [4.947, 5.096, 10.895], [9.922, 4.499, 6.103], [8.8, 5.603, 5.707], [1.813, 5.718, 7.951], [5.887, 7.891, 8.655], [9.118, 6.249, 13.336], [9.246, 3.226, 14.881], [3.66, 8.569, 12.808], [4.932, 5.23, 8.106], [3.539, 5.602, 5.884], [1.662, 9.844, 10.786], [1.842, 0.936, 12.991], [0.9, 5.006, 5.586], [4.818, 9.53, 10.437], [1.78, 8.44, 9.964], [7.852, 8.185, 10.339], [8.452, 7.572, 12.709], [4.967, 3.49, 6.192], [1.839, 7.519, 6.097], [8.317, 6.919, 17.499], [8.409, 1.913, 6.069], [7.998, 6.759, 7.944], [3.024, 1.074, 8.43], [6.231, 5.19, 22.992], [7.343, 3.44, 22.701], [9.675, 10.471, 20.446], [10.064, 10.437, 22.504], [7.997, 9.282, 16.263], [7.674, 1.691, 24.515], [3.662, 5.199, 20.629], [4.865, 1.687, 24.467], [10.063, 3.433, 22.499], [3.567, 10.437, 24.09], [8.654, 1.655, 20.654], [2.095, 10.436, 22.698], [7.344, 10.442, 22.702], [10.356, 6.628, 16.552], [0.979, 1.687, 22.98], [0.275, 2.771, 18.656], [0.981, 8.687, 22.983], [2.423, 8.688, 24.513], [2.422, 1.69, 24.506], [8.819, 3.437, 24.088], [0.981, 5.186, 22.982], [4.92, 3.481, 20.388], [0.578, 6.921, 18.828], [4.504, 4.505, 16.022], [6.232, 8.691, 22.99], [0.148, 4.707, 16.712], [1.858, 1.611, 19.152], [6.591, 3.302, 14.554], [4.815, 10.44, 22.507], [2.102, 5.506, 19.476], [2.496, 4.544, 16.012], [8.818, 10.439, 24.09], [7.676, 5.188, 24.517], [5.866, 2.85, 16.667], [10.117, 1.688, 24.46], [4.865, 5.188, 24.466], [2.093, 6.937, 22.699], [6.229, 1.69, 22.991], [10.099, 1.13, 16.482], [3.088, 9.016, 17.115], [3.568, 6.936, 24.091], [3.565, 3.437, 24.09], [1.814, 8.762, 18.707], [10.062, 6.936, 22.5], [4.865, 8.687, 24.463], [8.544, 6.013, 19.962], [2.422, 5.187, 24.512], [4.585, 0.552, 12.638], [3.196, 2.673, 20.026], [8.821, 6.937, 24.091], [7.675, 8.693, 24.517], [8.762, 8.603, 20.684], [9.772, 3.203, 20.367], [2.284, 1.358, 17.175], [4.814, 6.938, 22.507], [10.117, 5.185, 24.456], [4.814, 3.437, 22.508], [2.094, 3.439, 22.695], [10.117, 8.682, 24.459], [0.532, 10.414, 18.857], [7.218, 4.761, 16.693], [5.657, 8.745, 20.767], [0.703, 1.621, 20.885], [4.93, 6.87, 20.378], [6.158, 5.217, 20.821], [7.343, 6.941, 22.707], [5.126, 10.493, 19.819], [9.396, 2.998, 16.87], [3.144, 10.321, 19.481], [9.438, 6.661, 14.855], [2.53, 4.407, 17.972], [5.801, 1.653, 20.757], [0.299, 8.667, 17.028], [0.837, 8.652, 20.776], [9.476, 10.085, 17.196], [10.438, 5.733, 12.582], [7.283, 5.226, 18.504], [1.886, 6.504, 15.702], [6.027, 5.464, 14.76], [8.575, 3.846, 18.806], [0.595, 5.112, 20.8], [8.002, 5.014, 13.36], [3.956, 3.289, 12.681], [3.293, 10.293, 14.942], [3.442, 1.733, 13.736], [5.785, 3.903, 18.578], [4.985, 1.3, 17.956], [6.021, 6.792, 18.631], [4.623, 1.697, 15.464], [6.73, 8.143, 17.173], [2.354, 2.979, 14.804], [3.712, 0.353, 16.726], [5.783, 9.406, 18.123], [3.405, 8.066, 14.835], [8.507, 10.239, 18.737], [3.137, 7.327, 19.415], [9.848, 7.151, 20.504], [7.62, 2.086, 16.939]]}, "structure_after_r2SCAN": {"cell_angstrom": [10.5, 10.5, 30.0], "elements": "Si O Si Si Si O O O O Si O O Si O O O O O Si O O Si O O Si Si O Si O Si O O O O Si O O Si O Si O O O Si Si O Si Si Si O Si O O O Si O O O O O O O O Si O O O O O Si O O Hf O Hf O O O O O O Hf O O O Hf Hf O Hf O O Hf Hf Hf O O Hf O Hf O O Hf Hf Hf O Hf O O O Hf O O Hf Hf Hf O O O O O O Hf O O Hf O O O O O O O O O O Hf O O Hf Hf O O O O O O Nb O Nb O Dy O O O O O Nb O O O O Nb O Nb O Dy O O Nb O", "tags": "00001001110001000001110011011001110110111000011011000011100110111100100022121212221221212222211121112112212222112212212112211122222111111211111111111111111111111111111111", "positions_angstrom": [[8.664, 9.329, 6.476], [10.185, 8.838, 6.415], [7.684, 6.596, 6.329], [7.259, 2.282, 8.755], [7.778, 8.702, 11.841], [2.057, 10.131, 6.397], [5.978, 1.662, 7.962], [2.495, 5.283, 11.708], [4.416, 5.823, 13.408], [2.789, 2.371, 9.298], [9.453, 3.037, 5.483], [3.985, 9.291, 7.873], [4.941, 5.082, 6.503], [10.341, 1.143, 11.214], [10.035, 4.465, 7.732], [1.264, 8.725, 8.461], [8.048, 9.364, 7.996], [1.68, 3.224, 8.529], [7.469, 8.053, 8.796], [6.278, 8.784, 12.423], [3.264, 7.689, 9.756], [1.403, 0.763, 11.425], [6.226, 5.941, 5.986], [8.746, 0.332, 5.866], [5.229, 4.355, 9.447], [4.003, 4.874, 12.144], [8.416, 2.32, 7.64], [8.728, 1.162, 11.352], [4.148, 3.173, 9.501], [5.539, 1.998, 6.416], [4.389, 0.881, 6.145], [5.933, 7.459, 15.552], [0.963, 7.371, 10.814], [7.89, 1.419, 9.985], [3.386, 0.126, 7.187], [2.244, 1.95, 10.734], [0.433, 4.918, 10.153], [2.026, 5.938, 6.35], [8.386, 10.191, 11.94], [4.844, 9.49, 11.983], [6.73, 3.718, 9.33], [6.88, 1.986, 5.493], [7.811, 8.13, 5.728], [4.512, 8.522, 9.174], [0.859, 4.606, 8.646], [8.304, 2.366, 12.352], [8.231, 3.357, 13.612], [1.22, 8.806, 6.84], [1.043, 5.844, 11.322], [5.026, 5.132, 10.873], [9.922, 4.499, 6.103], [8.8, 5.603, 5.707], [1.813, 5.718, 7.951], [5.887, 7.891, 8.655], [9.21, 6.232, 13.285], [9.501, 3.256, 14.56], [3.724, 8.539, 12.6], [4.932, 5.23, 8.106], [3.539, 5.602, 5.884], [1.745, 9.836, 10.742], [1.971, 0.836, 12.947], [0.9, 5.006, 5.586], [4.902, 9.564, 10.357], [1.811, 8.43, 9.946], [7.901, 8.134, 10.329], [8.576, 7.591, 12.709], [4.967, 3.49, 6.192], [1.839, 7.519, 6.097], [8.796, 6.785, 17.657], [8.409, 1.913, 6.069], [7.998, 6.759, 7.944], [3.024, 1.074, 8.43], [6.6, 4.995, 22.597], [7.712, 3.245, 22.307], [9.929, 10.458, 20.085], [10.433, 10.243, 22.109], [8.42, 8.985, 16.011], [8.042, 1.496, 24.121], [4.034, 4.965, 20.252], [5.234, 1.492, 24.073], [10.432, 3.238, 22.105], [3.936, 10.242, 23.696], [8.976, 1.644, 20.284], [2.464, 10.242, 22.304], [7.714, 10.247, 22.307], [10.653, 6.443, 16.376], [1.348, 1.492, 22.586], [0.556, 2.569, 18.305], [1.35, 8.492, 22.589], [2.792, 8.493, 24.118], [2.791, 1.495, 24.112], [9.188, 3.242, 23.694], [1.35, 4.991, 22.587], [5.237, 3.239, 20.026], [0.931, 6.661, 18.468], [4.74, 4.352, 15.824], [6.601, 8.496, 22.595], [0.539, 4.517, 16.426], [2.159, 1.46, 18.798], [6.806, 3.259, 14.383], [5.184, 10.245, 22.113], [2.478, 5.301, 19.117], [2.714, 4.378, 15.821], [9.187, 10.245, 23.696], [8.044, 4.993, 24.123], [6.126, 2.724, 16.389], [10.486, 1.493, 24.065], [5.234, 4.994, 24.072], [2.462, 6.742, 22.305], [6.598, 1.496, 22.596], [10.4, 0.91, 16.057], [3.455, 8.75, 16.798], [3.936, 6.741, 23.697], [3.934, 3.242, 23.696], [2.158, 8.568, 18.371], [10.431, 6.741, 22.105], [5.234, 8.492, 24.068], [9.105, 5.372, 20.031], [2.791, 4.992, 24.118], [4.75, 0.554, 12.469], [3.622, 2.229, 19.793], [9.19, 6.743, 23.697], [8.044, 8.499, 24.122], [9.105, 8.405, 20.226], [10.068, 3.231, 19.959], [2.581, 1.039, 16.864], [5.183, 6.743, 22.112], [10.486, 4.99, 24.062], [5.183, 3.243, 22.113], [2.463, 3.244, 22.3], [10.486, 8.488, 24.065], [0.837, 10.219, 18.554], [7.366, 4.915, 16.51], [5.991, 8.571, 20.397], [1.016, 1.44, 20.512], [5.233, 6.711, 20.017], [6.535, 5.058, 20.387], [7.712, 6.746, 22.312], [5.422, 10.354, 19.524], [9.76, 2.797, 16.486], [3.464, 10.084, 19.096], [9.442, 6.499, 14.848], [2.854, 3.972, 17.771], [6.221, 1.467, 20.422], [0.684, 8.486, 16.724], [1.212, 8.291, 20.413], [9.85, 9.902, 16.889], [10.582, 5.755, 12.61], [7.614, 5.067, 18.354], [2.135, 6.356, 15.531], [6.198, 5.392, 14.589], [8.956, 3.742, 18.253], [1.095, 4.848, 20.45], [8.1, 5.003, 13.147], [4.082, 3.297, 12.621], [3.627, 10.125, 14.706], [3.608, 1.656, 13.586], [6.16, 3.678, 18.29], [5.314, 1.139, 17.682], [6.339, 6.681, 18.332], [4.846, 1.578, 15.228], [7.072, 7.956, 16.937], [2.484, 2.824, 14.694], [4.07, 0.105, 16.475], [6.134, 9.276, 17.775], [3.637, 7.856, 14.598], [8.811, 10.214, 18.372], [3.487, 7.117, 19.041], [10.153, 6.954, 20.066], [7.934, 2.048, 16.553]]}, "notes_on_the_results": {"known_limit": "Where our DFT code holds a lanthanide's 4f shell in the core, it uses pslibrary's PAW files with an added f projector. That projector was set by agreement with VASP, so a repeat in VASP isn't wholly independent. "}, "run_times": ["melt and quench of 2 cells with the learned potential PET-MAD, 64 runs (170 atoms): 2,602 to 6,623 s each on 4 vCPUs (AMD EPYC, Intel Xeon).", "r²SCAN relaxation in our DFT code, 128 runs (170 atoms): 112 to 731 s each on 16 vCPUs (AMD EPYC, Intel Xeon).", "HSE06 single point in our DFT code, 4 runs (170 atoms): 587 to 910 s each on 16 vCPUs (AMD EPYC, Intel Xeon)."]}